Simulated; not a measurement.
{"step": "SiHCl* → SiH* + Cl*", "face": "NiSi(010)", "about": "Part of a network of reactions for the thermal atomic layer deposition of NiSi on itself. The slab was cut from the crystal at rev-vdW-DF2's lattice (a = 5.156, b = 3.364, c = 5.600 Å), and is 6.7 Å thick, with its lowest 40% of atoms held and Ni and Si outermost. In rev-vdW-DF2 its surface energy is 16% above that of the lowest face that was tried, (111), at chemical potentials midway between those of the film's equilibria with its two neighbouring solids. In rev-vdW-DF2's tests of this slab with Cl, CO and an adatom, a finer k-mesh than the energies' moved an energy of adsorption by up to 0.01 eV (0.9%), a wider cell (where the site was the same) by 0.05 eV (3.9%), and more held layers by 0.03 eV (2.3%), where the percentages are of those energies' mean size. Large adsorbates in the wide cell also shift the top atoms sideways, by up to 0.5 Å, which those tests don't cover. ", "method": "Plane-wave PAW DFT in our DFT code. rev-vdW-DF2 made the structures and vibrations, from starts that learned potentials proposed, and r²SCAN+rVV10, optB88-vdW and RPBE are single points on those structures. optB88-vdW is close kin to rev-vdW-DF2, so their agreement shows little, and RPBE has no dispersion, so it binds large fragments too weakly. A star marks what is adsorbed. Each fragment is alone in its cell on a clean face, where a film that grows is crowded and rough. Energies are electronic, with no zero-point energy unless they say so. The slab is Ni40Si40, with its lowest 32 atoms held, in a cell of 1.16 nm² by 22.5 Å, with a dipole correction. Its k-mesh is 2×2 shifted for structures and 3×3 shifted for energies, which are extrapolated from a Gaussian smearing of 0.2 eV. Each energy had a search for lower electronic states. rev-vdW-DF2's also tested for a magnet, and the other methods have spin only where it found one. Wavenumbers are with the slab held still, so by the reduced mass the stretch of a bond to one of its atoms is too low, by up to about half where that atom is much the lighter. Reactants and products are each at their lowest found, and apart, from runs that aren't among those timed here. Atoms count as bonded within 1.22 times the sum of their covalent radii plus 0.1 Å, and hollows of different stacking aren't told apart.", "search": "The learned potential PET-MAD began 18 scans and 40 guesses with the bonds half made, and refined the lowest, which it also tried at 24 other places. Another learned potential climbed from 32 copies of the lowest tops. DFT tried 3 of the lowest paths, and a lower one may exist. Moves between sites and conformers are taken to be faster than the step. One calculator jumped between all these structures, which is the likely cause of any warning on its trajectory's energy.", "known_errors": ["Against 15 barriers of small molecules on Ru, Rh, Ir and NiAl, derived from measurements (three are those of functionals that match molecular beams, one of them RPBE), the mean absolute error was 0.41 eV (46% of the mean size) in rev-vdW-DF2, 0.50 (55%) in r²SCAN+rVV10, 0.35 (39%) in optB88-vdW and 0.16 (18%) in RPBE. On average rev-vdW-DF2 put the 7 from the gas 0.56 eV (77%) too low, the 5 splittings on the surface 0.29 eV (31%) too low and the 3 recombinations 0.28 eV (22%) too high. In rev-vdW-DF2, 29 differences between them of over 0.2 eV (0.87 on average) were 58% off, and 86% had the right sign. So rev-vdW-DF2 missed our pass mark (0.2 eV and 25%, with differences under 50% off and 85% right in sign). RPBE met it. Trends between faces are barely tested. No measured case had a halogen, a precursor or a large ligand, or was on Mo or a silicide.", "A random 162 steps were searched again on PET-MAD alone, about three times as hard and from another seed. In rev-vdW-DF2 its top was over 0.1 eV lower (about 14% of a typical barrier) in 24, and that much higher in 11. Only 10 of the lower ones were converged saddles that lead to the products, and those were at most 0.5 eV lower.", "As a test of the program alone, VASP made r²SCAN+rVV10 single points on the same structures for 1099 steps of smaller fragments without spin. Its barriers differed from our DFT code's by a mean 0.004 eV (0.6% of their mean size), and by at most 0.03."], "outcome": "The top is a saddle that was converged on DFT's forces, with a negative curvature along its mode. DFT relaxations from its two sides gave the structures before and after it. Those could stop at 0.05 eV/Å, so either may be a shelf and no true minimum. The saddle's mode hardly changes the reacting Si–Cl distance, so it's mainly another motion, such as a turn, a slide or an approach to the slab.", "top_above_the_reactants_eV": {"rev-vdW-DF2": 0.45, "r²SCAN+rVV10": 0.57, "optB88-vdW": 0.4, "RPBE": 0.49, "range": "0.17 eV, 36% of their mean size (0.17 eV without RPBE)"}, "reaction_energy_eV": {"rev-vdW-DF2": -0.18, "r²SCAN+rVV10": -0.14, "optB88-vdW": -0.19, "RPBE": -0.08, "range": "0.11 eV, 75% of their mean size (0.05 eV without RPBE)", "signs": "agree"}, "rates": {"about": "By transition-state theory, at kT/h over the highest in free energy of the top and the two sides, with no tunnelling, diffusion or count of equivalent paths. Where two fragments meet, a constant is per site, and is to be multiplied by both coverages. The adsorbate's atoms vibrate harmonically on a rigid slab, with imaginary modes and those under 50 cm⁻¹ raised to that, which understates the entropy of what is loosely bound.", "°C": [200, 300, 400], "forward": {"rev-vdW-DF2_zero_point_change_to_the_top_eV": -0.02, "rev-vdW-DF2_prefactor_over_the_top_at_300_°C_per_s": "6.2e+12", "log10_rate_constant_per_s": {"rev-vdW-DF2": [8.2, 9.0, 9.6], "r²SCAN+rVV10": [6.9, 8.0, 8.7], "optB88-vdW": [8.7, 9.4, 10.0], "RPBE": [7.8, 8.7, 9.3], "range": [1.8, 1.4, 1.3], "range_without_RPBE": [1.8, 1.4, 1.3]}}, "backward": {"rev-vdW-DF2_zero_point_change_to_the_top_eV": 0.0, "rev-vdW-DF2_prefactor_over_the_top_at_300_°C_per_s": "5.8e+12", "log10_rate_constant_per_s": {"rev-vdW-DF2": [6.0, 7.2, 8.0], "r²SCAN+rVV10": [5.2, 6.5, 7.4], "optB88-vdW": [6.5, 7.6, 8.3], "RPBE": [6.7, 7.8, 8.5], "range": [1.5, 1.3, 1.1], "range_without_RPBE": [1.3, 1.1, 0.9]}}}, "in_rev-vdW-DF2": {"apart": {"SiHCl*": "Si to 1 Ni and 2 Si; H to 1 Ni", "Cl*": "Cl to 1 Si", "SiH*": "Si to 2 Ni and 2 Si"}, "along_the_path": {"before": {"eV_against_the_top_on_the_structures_mesh": -0.45, "parting_Si1–Cl3_Å": 2.08, "bonded": "Si to 1 Ni and 2 Si; H to 1 Ni"}, "top": {"eV_against_the_top_on_the_structures_mesh": 0.0, "parting_Si1–Cl3_Å": 2.11, "bonded": "Si to 1 Ni and 2 Si"}, "after": {"eV_against_the_top_on_the_structures_mesh": -0.71, "parting_Si1–Cl3_Å": 3.52, "bonded": "Si to 2 Ni and 2 Si; Cl to 1 Si"}}, "at_the_top": {"bonds_to_the_slab_Å": {"Si1–Si(s)": [2.34, 2.56], "Si1–Ni(s)": [2.5]}, "own_bonds_Å": {"Si1–H2": 1.5, "Si1–Cl3": 2.11}, "bader_charge_e": -0.06, "bader_charges_e": {"Si1": 1.28, "H2": -0.6, "Cl3": -0.73}, "work_function_eV": {"clean": 5.01, "with_it": 5.15}, "d_band_centre_of_the_bonded_atoms_when_clean_eV": -1.77, "largest_move_of_a_slab_atom_Å": 0.14, "wavenumbers_cm-1": "96i 42 74 186 285 431 481 677 2101", "structure_Å": "Si1 0.00 0.00 1.56; H2 -0.73 0.99 2.42; Cl3 0.85 -1.32 2.97; Si(s) 1.59 0.80 0.04; Si(s) -0.61 -1.92 -0.02; Ni(s) -1.94 -0.14 -0.01"}}, "run_times": ["a search for a fragment's poses with the learned potential PET-MAD (83 atoms): 200 s on 16 vCPUs (Intel Xeon).", "a search for a step's saddles with the learned potential PET-MAD (83 atoms): 607 s on 16 vCPUs (AMD EPYC).", "rev-vdW-DF2 search for a saddle and its ends in our DFT code, with the learned potential PET-MAD choosing the steps, 2 runs (83 atoms): 416 to 787 s each on 16 vCPUs (AMD EPYC, Intel Xeon).", "rev-vdW-DF2 relaxation of a slab in our DFT code (80 atoms): 40 s on 16 vCPUs (Intel Xeon).", "rev-vdW-DF2 single point on a slab in our DFT code, with a search for lower electronic states, 3 runs (80 to 83 atoms): 25 to 631 s each on 16 vCPUs (AMD EPYC, Intel Xeon).", "r²SCAN+rVV10 single point on a slab in our DFT code, with a search for lower electronic states, 2 runs (80 to 83 atoms): 243 to 331 s each on 16 vCPUs (Intel Xeon).", "optB88-vdW single point on a slab in our DFT code, with a search for lower electronic states, 2 runs (80 to 83 atoms): 48 to 74 s each on 16 vCPUs (Intel Xeon).", "RPBE single point on a slab in our DFT code, with a search for lower electronic states, 2 runs (80 to 83 atoms): 28 to 84 s each on 16 vCPUs (AMD EPYC, Intel Xeon).", "searches for saddles and their ends with a learned potential, and not DFT (83 atoms): 15 s on one shared H100.", "rev-vdW-DF2 force constants of an adsorbate by finite differences in our DFT code (83 atoms): 201 s on 16 vCPUs (AMD EPYC)."]}